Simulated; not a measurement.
{"formula": "HfCo2Zn", "space_group": "P4/mmm", "property": "altermagnetism and spin splitting", "method": {"name": "r²SCAN", "program": "dft", "known_error": "Its classing of a given order agreed with a second analysis for all 137 antiferromagnets in our tests, so it is as sure as the calculated order and structure."}, "notes": ["The values leave out spin–orbit coupling.", "The remaining notes are on the crystal's structure and ground state.", "r²SCAN puts the magnetic metals Cr, Fe and Co too low in energy beside many of their compounds, so one that has been made can seem unstable, most of all where that element is among its competing phases.", "r²SCAN can give a metal moments that are too large, or that the real one lacks, and can choose the wrong order."], "structure": {"cell": {"a": 3.108, "c": 5.716}, "sites": [["Hf", "1a", 0, 0, 0], ["Co", "2h", 0.5, 0.5, 0.2675], ["Zn", "1b", 0, 0, 0.5]], "relaxed_in": "r²SCAN", "starting_structure": "a calculated one from the Open Quantum Materials Database"}, "values": {"is_altermagnet": false, "largest_spin_moment_within_a_sphere_μB": 1.28}, "ground_state": {"method": "r²SCAN", "program": "dft", "energy_above_hull_meV_per_atom": 15, "magnetic_order": "antiferromagnetic"}, "notes_on_the_results": {"notes": ["In the calculated order, spins are opposed in all of the Co–Co pairs at 2.66 Å and in all at 3.06 Å. The real crystal's pattern can be another.", "It isn't an altermagnet, since an inversion takes one spin's atoms to the other's, which makes the two spins' bands the same at every k-point. None of the orders that were searched is one."]}}